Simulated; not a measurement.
{"formula": "YNiSb", "space_group": "F-43m", "property": "the band gap in LAK, TASK, mTASK or HLE17, semilocal stand-ins for a hybrid", "method": {"name": "a meta-GGA made for gaps, starting from the crystal as relaxed in r²SCAN", "program": "VASP 6.6.1", "settings": {"functional": "LAK"}, "run_in": "LAK", "in_general": "Each meta-GGA is self-consistent on the ground state's structure and magnetic order, without spin–orbit coupling. In our tests against measured gaps, mean errors for s–p semiconductors and wide-gap insulators were: TASK +0.1 and −0.5 eV, mTASK +0.4 and +0.5, LAK −0.2 and −2.4, HLE17 −0.3 and −1.7, and r²SCAN −0.6 and −2.5. All were low for oxides with empty d shells, and TASK averaged −0.7 in oxides and fluorides. VASP gives the levels, and our own scripts find the band edges. Any check in GPAW calls Libxc through a wrapper of our own for LAK and HLE17, and makes some of its PAW files afresh."}, "structure": {"cell": {"a": 6.33}, "sites": [["Y", "4a", 0, 0, 0], ["Ni", "4c", 0.25, 0.25, 0.25], ["Sb", "4b", 0.5, 0.5, 0.5]], "relaxed_in": "r²SCAN", "starting_structure": "a measured one from the Crystallography Open Database"}, "values": {"band_gap_in_LAK_in_eV": 0.55, "excess_of_the_least_direct_gap_over_the_band_gap_in_LAK_in_eV": 0.81}, "notes_on_the_results": {"notes": ["Band gap in LAK, by VASP, on the structure that r²SCAN gave: 0.55 eV, indirect, from Γ to X. The least direct gap is 1.36 eV, at a point near k = (0.17, 0.06, 0). Here k is in the reciprocal axes of the conventional cell.", "Band gap in r²SCAN itself, by our DFT code in the ground state: 0.40 eV, indirect, from Γ to X."]}, "run_times": {"this_calculation": ["VASP, LAK ground state and band-edge search (3 atoms, 7×7×7 k-mesh): 67 s on 16 vCPUs (AMD EPYC)."]}}